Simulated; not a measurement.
{"property": "migration barrier of a dopant or an impurity", "host": "LiTaO3", "host_structure": "rhombohedral", "guest": "Au", "defect": "interstitial Au", "charge": 3, "unpaired_electrons": 0, "choice_of_charge": "A rough first look in r²SCAN tried the charges +3, +1 and −1. This one was taken as the lowest of those over part of the gap. It needn't be the stable one at a given Fermi level.", "definition": "The highest point of the lowest path that was found on which the guest can travel without end in at least one direction, counted from the defect's lowest form (a form is a relaxed local minimum), at a fixed charge and spin. As for diffusion in equilibrium, the path needn't pass through that form, though a guest that starts there has to get out of it first. The guest may take a host atom's site while that atom stays beside it (within 3.3 Å for the lowest form, unless the path has a lower one, and about 4.7 Å on the way, or 0.3 Å more in the larger cell). It leaves out the energy to form the defect, and any trapping at others.", "method": "Plane-wave PAW DFT in our DFT code, on the host's r²SCAN lattice, with the supercell fixed and all atoms free. Forms were relaxed from many starts and joined by climbing-image elastic bands, in r²SCAN at 420 eV, in 80 sites with one mean-value k-point. The search then went on from its low forms and hops in 250 sites with the Γ point. In all it took 344 relaxations and 257 bands in r²SCAN. r²SCAN's barrier is from single points on the deciding structures, at 520 eV with one mean-value k-point. HSE06's adds to each of those the change from r²SCAN to HSE06 in the 80-site cell, where both relaxed the forms and the bands. HSE06 had no search of its own. The barrier has no spin polarisation. Single points at 420 eV, with the searches' k-points, then tested the lowest form and the highest saddle against r²SCAN's triplet and, if that lay under 2.5 eV above, against a start with opposite spins. Warnings about magnetism can come from those. A charged cell has a uniform background, and no correction, which would nearly cancel in a barrier. There is no zero-point, thermal, spin–orbit or added dispersion term.", "known_errors": "Against measured barriers of interstitials, r²SCAN missed 13 in covalent semiconductors, mostly silicon, by 0.11 eV on average (at worst 0.75 too low); 5 of H, Li and He in TiO₂, SnO₂ and In₂O₃ by 0.42 eV on average (at worst 1.15 too low); and 10 loosely measured ones, most in nitrides, by 0.43 eV on average (at worst 1.15 too low). HSE06 did about as well. None was of a halogen or in HfO₂, ZrO₂ or Al₂O₃, and a measured barrier can include trapping or be along a harder direction. The search can miss a lower form or path. A second one, with other random starts and twice the effort, moved 3 of 97 barriers by over 0.1 eV. VASP, on the same structures, came within 0.02 eV of 18 r²SCAN barriers of closed-shell defects in hosts with a gap, on average, and 0.11 at worst.", "migration_barrier_eV": {"r2SCAN": 1.84, "HSE06": 1.86}, "r2SCAN_barrier_is_for_travel": "in all three dimensions", "directions": {"about": "These are r²SCAN's as relaxed, and those by extent count from form A. Directions and planes are in the conventional cell, and stand for their equivalents, which together may span more dimensions than one path does. All but the lowest had a lighter search, and so are upper bounds.", "r2SCAN_barriers_by_extent_of_travel_eV": {"in all three dimensions": 1.85}, "if_it_never_rests_on_a_host_site": {"r2SCAN_barrier_eV": 1.68, "from_a_form_whose_r2SCAN_energy_is_eV": 0.2, "which_is": "Au 0.8 Å from a site of Li, with a displaced Li atom 3.0 Å from it. Nearest to the guest are 4 O at 1.97 to 2.09 Å."}}, "path": {"about": "Structures and energies here are r²SCAN's as relaxed, before the final single points, and energies count from form A. A letter stands for all of a form's copies by symmetry, and a hop may be taken either way. Up to five of the lowest forms are listed, with those on the path. Other atoms than those named may lie well off their sites.", "forms": {"A": {"r2SCAN_energy_eV": 0.0, "is": "Au on a site of Li, with a displaced Li atom 3.0 Å from it. Nearest to the guest are 4 O at 2.03 to 2.05 Å and 2 O at 2.44 to 2.50 Å."}, "B": {"r2SCAN_energy_eV": 0.03, "is": "Au on a site of Li, with a displaced Li atom 3.0 Å from it. Nearest to the guest are 4 O at 2.03 to 2.06 Å and 2 O at 2.45 to 2.51 Å."}, "C": {"r2SCAN_energy_eV": 0.09, "is": "Au on a site of Li, with a displaced Li atom 3.1 Å from it. Nearest to the guest are 4 O at 2.02 to 2.05 Å and 2 O at 2.45 to 2.49 Å."}, "D": {"r2SCAN_energy_eV": 0.12, "is": "Au 0.8 Å from a site of Li, with a displaced Li atom 3.4 Å from it. Nearest to the guest are 4 O at 1.97 to 2.09 Å."}, "E": {"r2SCAN_energy_eV": 0.2, "is": "Au 0.8 Å from a site of Li, with a displaced Li atom 3.0 Å from it. Nearest to the guest are 4 O at 1.97 to 2.09 Å."}, "F": {"r2SCAN_energy_eV": 0.32, "is": "Au between the sites, with a displaced Li atom 3.5 Å from it. Nearest to the guest are 4 O at 2.02 to 2.05 Å and 1 O at 2.43 Å."}, "G": {"r2SCAN_energy_eV": 0.53, "is": "Au between the sites, with a displaced Li atom 3.7 Å from it. Nearest to the guest are 4 O at 2.02 to 2.06 Å and 1 O at 2.42 Å."}, "H": {"r2SCAN_energy_eV": 0.68, "is": "Au between the sites. Nearest to the guest are 4 O at 1.94 to 2.04 Å."}, "I": {"r2SCAN_energy_eV": 0.8, "is": "Au between the sites. Nearest to the guest are 4 O at 2.01 to 2.03 Å, 1 Li at 2.26 Å and 2 O at 2.46 Å."}, "J": {"r2SCAN_energy_eV": 0.96, "is": "Au between the sites. Nearest to the guest are 4 O at 1.94 to 2.03 Å."}, "K": {"r2SCAN_energy_eV": 1.04, "is": "Au between the sites, with a displaced Li atom 3.8 Å from it. Nearest to the guest are 4 O at 1.95 to 2.05 Å."}}, "hops": [{"hop": 1, "between": ["A", "D"], "largest_moves": "Au by 0.9 Å", "r2SCAN_energies_along_it_eV": [0.0, 0.31, 0.61, 0.45, 0.12]}, {"hop": 2, "between": ["F", "D"], "largest_moves": "Au by 0.9 Å", "r2SCAN_energies_along_it_eV": [0.32, 0.74, 0.6, 0.4, 0.12]}, {"hop": 3, "between": ["F", "G"], "largest_moves": "O by 0.6 Å and O by 0.6 Å", "r2SCAN_energies_along_it_eV": [0.32, 0.4, 0.63, 0.74, 0.53]}, {"hop": 4, "between": ["I", "G"], "largest_moves": "Li by 2.9 Å", "r2SCAN_energies_along_it_eV": [0.8, 0.83, 0.86, 0.89, 0.93, 0.85, 0.67, 0.53]}, {"hop": 5, "between": ["I", "H"], "largest_moves": "Au by 1.4 Å and Li by 1.2 Å", "r2SCAN_energies_along_it_eV": [0.8, 0.89, 1.28, 1.85, 1.18, 0.68], "is_the_highest": true, "its_moments_or_occupations_change_on_the_way": true}, {"hop": 6, "between": ["J", "H"], "largest_moves": "Li by 1.3 Å", "r2SCAN_energies_along_it_eV": [0.96, 0.98, 0.9, 0.76, 0.68]}, {"hop": 7, "between": ["K", "J"], "largest_moves": "Li by 2.4 Å", "r2SCAN_energies_along_it_eV": [1.04, 1.23, 1.43, 1.31, 1.06, 0.96]}, {"hop": 8, "between": ["K", "B"], "largest_moves": "Au by 1.3 Å", "r2SCAN_energies_along_it_eV": [1.04, 1.52, 0.33, 0.18, 0.03]}, {"hop": 9, "between": ["A", "B"], "largest_moves": "O by 0.5 Å and O by 0.5 Å", "r2SCAN_energies_along_it_eV": [0.0, 0.14, 0.32, 0.16, 0.03]}], "a_sequence_of_hops_that_repeats": [1, 2, 3, 4, 5, 6, 7, 8, 9], "at_the_highest_saddle": "Nearest to the guest are 4 O at 1.99 to 2.12 Å and 1 Li at 2.39 Å."}, "other_spins_with_energies_over_this_lowest_form": [{"unpaired_electrons": 2, "lowest_form_eV": {"r2SCAN": 0.2, "HSE06": 0.3}, "top_of_its_path_eV": {"r2SCAN": 2.61, "HSE06": 2.84}}], "r2SCAN_as_relaxed_by_sites_in_the_supercell_eV": {"80": 1.84, "250": 1.85, "80, for the larger cell's form and saddle": 1.84}, "structures": {"about": "The cells are the host's r²SCAN ones. The atoms are those within 4.5 Å of the guest, in Å from it, as r²SCAN relaxed them. The saddle needn't lie beside the lowest form.", "space_group": "R3c (161)", "conventional_cell_ang": [[5.137, 0.0, 0.0], [-2.568, 4.449, 0.0], [0.0, 0.0, 13.802]], "supercell_ang": [[0.0, 0.0, -13.802], [0.0, 14.829, 4.601], [12.842, 7.414, -4.601]], "lowest_form": ["Au 0.00 0.00 0.00", "O -1.86 0.00 0.80", "O 0.91 1.62 0.83", "O -0.86 -1.23 -1.38", "O 1.53 -0.13 -1.36", "O 1.23 -1.91 0.91", "O -0.78 1.62 -1.74", "Ta -0.01 0.04 -2.96", "Li -2.56 1.48 -0.57", "Ta -0.01 3.03 -0.62", "Ta -2.68 -1.57 -0.49", "Ta 2.70 -1.62 -0.49", "O -1.57 2.71 0.73", "O -1.58 -2.75 0.78", "O 3.25 -0.09 0.79", "O -0.60 -1.56 3.07", "O 1.68 0.16 3.09", "O -0.95 1.32 3.12", "Ta 2.68 1.42 1.80", "Ta 0.03 -3.07 1.79", "Ta -2.57 1.57 2.00", "Li 0.05 -3.00 -2.16", "Li 2.63 1.48 -2.15", "O -3.45 -0.12 -1.50", "Li 0.08 2.94 2.42", "O 1.66 3.13 -1.51", "Li -2.52 -1.53 2.51", "O 1.96 -3.02 -1.53", "Li 2.56 -1.57 2.51", "Li -2.56 1.51 -2.65", "Ta 0.05 -0.06 4.06", "O 0.66 -1.52 -3.78", "O 1.03 1.31 -3.83", "O -1.63 0.16 -3.88", "O 0.64 4.34 0.79", "O -4.09 1.64 0.76", "O -4.10 -1.64 0.82"], "highest_saddle": ["Au 0.00 0.00 0.00", "O 0.94 0.81 1.55", "O 0.02 -1.45 -1.36", "O -1.15 -1.12 1.24", "O 0.32 1.86 -0.97", "Li -1.02 0.42 -2.12", "O 2.49 0.34 -1.02", "O -1.74 1.68 1.40", "Ta -0.81 0.53 2.64", "O -2.64 0.29 -1.00", "Ta 2.09 1.96 0.00", "Li 1.91 -1.17 1.81", "Ta -0.77 -2.83 -0.04", "O 0.86 -2.79 1.24", "Ta 1.91 -1.12 -2.40", "Li -0.70 3.31 0.68", "O 0.84 0.19 -3.35", "Li -3.30 -1.12 0.59", "O -2.40 -2.44 -0.96", "O 0.22 -0.91 3.59", "Ta -3.29 1.83 -0.03", "O 1.26 3.34 1.24", "O 2.75 -2.39 -1.06", "O -1.70 -0.88 -3.37", "O -2.21 3.10 -0.98", "O -1.34 1.81 -3.33", "Li -0.68 -2.61 3.02", "Li 1.87 1.88 3.11", "O 3.52 1.71 1.29", "Ta -0.71 3.34 -2.37", "O 3.80 -1.16 1.32", "O -0.05 1.84 3.76", "Ta -3.31 -1.15 -2.36", "O -0.02 -4.21 -1.03", "O -2.36 0.24 3.68", "O -4.20 0.55 1.31", "O 1.24 -2.65 -3.34", "O -1.64 -3.93 1.29", "O 2.90 3.25 -1.03"]}, "warnings_in_any_run_including_those_set_aside": {"cutoff_below_recommended": "The cutoff of 420 eV is below the recommended 500 eV.", "changed_orbitals": "An atom's p, d or f electrons moved to other orbitals or atoms between two SCF runs.", "changed_spin": "The magnetic moment of an atom or the cell changed by 0.3 Bohr magnetons between two SCF runs.", "lost_moment": "An atom or the cell lost its initial magnetic moment.", "neb_electronic_states": "The barrier may be based on energies from two different electronic states.", "neb_end_point": "The last end point is at least 0.123 eV higher than another geometry on the same side of the energy maximum, so the barrier from this end point is underestimated.", "barrier_in_doubt": "The path is highest at an end point, so it has no barrier, to the accuracy of force_tolerance."}, "run_times": ["a first look at one charge, with several r²SCAN relaxations side by side, in our DFT code (81 atoms): 358 s on 16 vCPUs (AMD EPYC).", "a stretch of the search, which is many r²SCAN relaxations and elastic bands, in our DFT code, 11 runs (81 to 251 atoms): 623 to 7,708 s each on 16 vCPUs (AMD EPYC).", "r²SCAN single point, in our DFT code, 6 runs (81 atoms): 11 to 19 s each on 16 vCPUs (AMD EPYC).", "r²SCAN single point, at the higher cutoff and on the finer mesh, in our DFT code, 8 runs (251 atoms): 56 to 137 s each on 16 vCPUs (AMD EPYC).", "relaxations in r²SCAN and then in HSE06, in our DFT code, 4 runs (81 atoms): 66 to 140 s each on 16 vCPUs (AMD EPYC).", "elastic bands in r²SCAN and then in HSE06, with their ends' relaxations, in our DFT code, 4 runs (81 atoms): 324 to 1,054 s each on 16 vCPUs (AMD EPYC).", "HSE06 single point, in our DFT code, 2 runs (81 atoms): 39 to 104 s each on 16 vCPUs (AMD EPYC).", "r²SCAN single points that test a closed shell against spin-polarised states, in our DFT code (251 atoms): 262 s on 16 vCPUs (AMD EPYC).", "r²SCAN and HSE06 single points that test a closed shell against spin-polarised states, in our DFT code, 2 runs (81 atoms): 236 to 264 s each on 16 vCPUs (AMD EPYC)."]}